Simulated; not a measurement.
{"formula": "La4Al2O9", "space_group": "P2_1/c", "property": "surface energy and band edges", "of": {"face": "(0 1 1)", "termination": "O, with O at 0.12 Å and 2 Al at 0.36 Å beneath it as cut"}, "method": {"name": "r²SCAN on a slab, with HSE06 for the band edges that are marked so", "program": "dft", "known_error": "In our tests on ten faces, ionisation energies were on average 0.4 eV off in HSE06 and 0.8 in r²SCAN, and up to 1.1 and 1.7 too low (MgO), and seven faces' affinities 0.3 and 0.4 eV off on average, and up to 0.9 and 1.2; the surface energy is untested."}, "notes": ["The band edges are the crystal's own, and leave out the face's states in the gap.", "The cut breaks 6.5 La–O (2.44 to 2.55 Å) and 3.3 Al–O (1.75 to 1.76 Å) bonds per nm², for the two new faces together.", "The slab is bare and stoichiometric. A learned potential (PET-OMat) chose its cut and starting positions, from which r²SCAN relaxed it, with its middle held. A reconstruction may have been missed.", "The remaining notes are on the crystal's structure and ground state.", "The gap in r²SCAN is typically 20 to 30% too narrow, by our tests."], "structure": {"cell": {"a": 7.946, "b": 11.087, "c": 11.449, "beta": 109.82}, "sites": [["La", "4e", 0.0246, 0.0943, 0.2922], ["La", "4e", 0.1667, 0.6256, 0.5737], ["La", "4e", 0.3369, 0.1262, 0.9173], ["La", "4e", 0.4721, 0.5811, 0.188], ["Al", "4e", 0.1503, 0.1937, 0.6229], ["Al", "4e", 0.2721, 0.6957, 0.8689], ["O", "4e", 0.0633, 0.7392, 0.8778], ["O", "4e", 0.0703, 0.0079, 0.8981], ["O", "4e", 0.1374, 0.2284, 0.4708], ["O", "4e", 0.2029, 0.0445, 0.6748], ["O", "4e", 0.2694, 0.7172, 0.2388], ["O", "4e", 0.281, 0.2156, 0.2471], ["O", "4e", 0.279, 0.5443, 0.8268], ["O", "4e", 0.4146, 0.7336, 0.0172], ["O", "4e", 0.4252, 0, 0.1064]], "relaxed_in": "r²SCAN", "starting_structure": "a calculated one from the Materials Project", "slab": {"atoms": 180, "thickness_A": 23.2, "surface_cell": {"a": 7.95, "b": 15.94, "gamma": 75.9}}}, "values": {"surface_energy_J_per_m2": 1.13, "ionisation_energy_eV": 5.77, "electron_affinity_eV": 1.01, "ionisation_energy_hse06_eV": 6.43, "electron_affinity_hse06_eV": 0.72, "gap_at_face_eV": 3.27, "filled_surface_states_above_valence_top_eV": 0.79, "empty_surface_states_below_conduction_bottom_eV": 0.69, "tensile_surface_stress_averaged_over_directions_N_per_m": 0.8, "outer_atoms_move_out_from_slab_middle_A": {"O": 0.0}}, "ground_state": {"method": "r²SCAN", "program": "dft", "energy_above_hull_meV_per_atom": 12, "magnetic_order": "none"}, "run_times": {"this_property": ["The learned potential PET-OMat, first guess at the structure, which DFT may not use (60 atoms): 11 s on 4 vCPUs (AMD EPYC).", "The learned potential PET-OMat, screening and relaxations of candidate slabs, 6 runs: from 9 s (at most 128 atoms) to 15 min (at most 128 atoms, 9 faces) on 16 vCPUs (AMD EPYC), summing to 46 min.", "r²SCAN relaxation in a fixed cell, 6 runs (cell with vacuum): from 50 s (60 atoms, 6 k-points, 6 steps) to 4.2 min (300 atoms, 2 k-points, 6 steps) on 16 vCPUs (AMD EPYC), summing to 15 min.", "r²SCAN single point, 12 runs: from 19 s (60 atoms, 18 k-points) to 2.6 min (180 atoms, 6 k-points, cell with vacuum) on 16 vCPUs (AMD EPYC), summing to 12 min.", "r²SCAN single point with band energies, 5 runs: from 11 s (60 atoms, 6 k-points, bands at 1 k-point) to 9.9 min (300 atoms, 2 k-points, bands at 10 k-points, cell with vacuum) on 16 vCPUs (AMD EPYC), summing to 20 min.", "HSE06 single point with band energies (60 atoms, 6 k-points, bands at 1 k-point): 33 s on 32 vCPUs (AMD EPYC).", "HSE06 single point, 3 runs (cell with vacuum): from 1.9 min (60 atoms, 4 k-points) to 9.2 min (180 atoms, 2 k-points) on 16 vCPUs (AMD EPYC), summing to 14 min.", "Together these used 29 vCPU-hours.", "These runs were for 3 cuts of its faces together."]}}